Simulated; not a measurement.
{"formula": "AuSb2S2", "space_group": "P2_1/m", "property": "Bader charges", "method": {"name": "r²SCAN+rVV10, with Bader's analysis of the density", "program": "our DFT code", "known_error": "In our tests on over 100 crystals, our DFT code's and VASP's mean charges of an element differed by 0.01 e in the median, and by about 0.3 e at most, in perchlorates, where our DFT code's match a calculation with all the electrons."}, "notes": ["Sites are numbered by element in the order of the structure's list, and are given only where an element's atoms differ by 0.05 e or more.", "A Bader charge is not an oxidation state: in a salt it's usually smaller, and in an alloy it also counts how the atoms share the space.", "Our own script averages the atoms' charges, and gives any maximum of the density on a bond between two like atoms of a non-metal or metalloid to those atoms.", "Electrons between the atoms, as in an electride, count as an atom's unless the density has a maximum there.", "The values leave out spin–orbit coupling."], "values": {"mean_charges_e": {"Au": -0.37, "Sb": 1.02, "S": -0.84}, "charges_of_unlike_sites_e": {"Sb1": 1.24, "Sb2": 0.8}, "mean_basin_volumes_Å3": {"Au": 28.8, "Sb": 22.7, "S": 27.2}}, "structure": {"cell": {"a": 5.853, "b": 3.929, "c": 11.334, "beta": 88.09}, "sites": [["Au", "2e", 0.0506, 0.25, 0.0742], ["Sb", "2e", 0.6516, 0.25, 0.3732], ["Sb", "2e", 0.892, 0.25, 0.7755], ["S", "2e", 0.2615, 0.25, 0.4603], ["S", "2e", 0.472, 0.25, 0.7822]], "relaxed_in": "r²SCAN+rVV10", "starting_structure": "a calculated one from the Alexandria database"}, "ground_state": {"method": "r²SCAN+rVV10", "program": "our DFT code", "energy_above_hull_meV_per_atom": 112, "magnetic_order": "none"}, "run_times": {"this_property": ["Our DFT code, r²SCAN+rVV10 single point with Bader charges (10 atoms, 324 k-points): 15 s on 16 vCPUs (AMD EPYC)."]}}